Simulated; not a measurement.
{"formula": "YMg3Pt", "space_group": "P2_1/m", "property": "optical response and colour of a metal", "method": {"name": "r²SCAN", "program": "dft", "known_error": "In our tests on 21 metals, its reflectance near 633 nm missed the measured one by 4 percentage points in the median, but by 19 to 28 in copper, TiN and AuAl₂, and in an earlier test by 38 in VN."}, "notes": ["The spectrum is that of independent particles, without local fields or spin–orbit coupling. The free electrons' damping isn't calculated, but taken as 0.1 eV. The transitions between bands are smeared by 0.1 eV, and their lifetimes, which would smooth peaks and dips, are left out.", "A reflectance is a flat surface's at normal incidence, and the colour is that of its mirror reflection in daylight. They and ε are means over polarisations. The film is free-standing and has that mean ε, and the sunlight is AM1.5G. The sphere is far smaller than the wavelength, and a value for a range is a mean over photon energy.", "The lowest plasmon is taken as the first energy at which ε₁ rises through zero with an ε₂ under 2, or under 5 if that zero is sharp. The strongest peak of energy loss can lie far higher. Over 8 eV ε₁ often grazes zero, so the plasmon can be many eV wide, and another zero could have counted. Its energy hasn't been tested against measurement."], "values": {"unscreened_plasma_energy_of_free_electrons_eV": 3.84, "least_unscreened_plasma_energy_over_polarisations_eV": 3.45, "polarisation_of_plasmon_and_onset": "in the direction in which the crystal conducts best", "lowest_plasmon_eV": 10.89, "interband_onset_eV": null, "reflectance_percent": {"450 nm": 59, "550 nm": 66, "633 nm": 65, "650 nm": 65}, "permittivity_at_633_nm": {"ε1": -9.9, "ε2": 18}, "interband_ε2": {"0.5 eV": 92, "0.75 eV": 56, "1 eV": 43, "1.25 eV": 32, "1.5 eV": 24, "2 eV": 17, "3 eV": 8.2, "5 eV": 4.4}, "plasmonic_quality_−ε1/ε2_at_633_nm": 0.56, "colour_CIELAB": {"L*": 84, "a*": -2, "b*": 5, "C*": 5}, "sunlight_absorbed_by_an_opaque_piece_percent": 32, "daylight_through_a_10_nm_film_percent": 27, "width_of_hyperbolic_range_eV": 0.0, "absorption_of_a_small_sphere_in_water_um2_per_um3": {"400 to 700 nm": 21, "700 to 1350 nm": 4.5}, "mean_interband_ε2_from_800_to_2500_nm": 45}, "structure": {"cell": {"a": 5.437, "b": 5.8, "c": 7.372, "beta": 107.32}, "sites": [["Y", "2e", 0.1103, 0.25, 0.399], ["Mg", "2e", 0.0239, 0.25, 0.897], ["Mg", "4f", 0.4939, 0.5009, 0.7938], ["Pt", "2e", 0.6786, 0.25, 0.5366]], "relaxed_in": "r²SCAN", "starting_structure": "a calculated one from the Alexandria database"}, "ground_state": {"method": "r²SCAN", "program": "dft", "energy_above_hull_meV_per_atom": 41, "magnetic_order": "none"}, "notes_on_the_results": {"notes": ["The free electrons' plasma energy is 3.84 eV (4.4 at 4° from c, 3.6 along b and 3.4 nearly perpendicular to the bc plane). The plasmon is given for light polarised in the direction in which the crystal conducts best. With the transitions between bands, the lowest plasmon lies at 10.89 eV, where that polarisation's ε₁ rises through zero and ε₂, with the free electrons' part, is 0.86.", "For light polarised in the direction in which the crystal conducts best, the ε₂ of the transitions between bands is already over 1 at 0.3 eV, the lowest energy that is looked at, so no onset is given. A clear window, in which it stays under 1 just above the plasmon, is looked for only where the plasmon lies under 5 eV.", "At 633 nm, depending on the polarisation, the reflectance runs from 59 to 69%, a contrast of 9 points by the unrounded values.", "The absorption of a small sphere of it in water has no strong, clear peak between 0.5 and 5 eV, but rises to 120 μm² per μm³ by 5 eV. The sphere's plasmon needs ε₁ near −3.5 and a small ε₂."]}, "run_times": {"this_property": ["r²SCAN single point with independent-particle optics (10 atoms, 270 k-points, 135-point k-mesh for the optics, 143 bands, k·p interpolation between the k-points): 42 s on 16 vCPUs (AMD EPYC)."]}}